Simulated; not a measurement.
{"formula": "La2Ni4RhGe3", "space_group": "P-4m2", "property": "relaxed structure and formation energy", "method": {"name": "r²SCAN", "program": "dft", "known_error": "On alloys and other crystals with few anions or none in our tests, it missed measured formation enthalpies by 0.05 eV per atom and volumes by 1.5% on average. Its competing phases and elements may have used any of our builds. Put on one zero, their energies agreed within 0.13 meV per atom in nine of ten, but about one magnetic run in fifty ended in another state."}, "notes": ["A learned potential took the relaxation's first steps, and DFT finished it. No distortion of lower symmetry was looked for, except any that an order of spins or orbitals brings, so the crystal may be unstable against one.", "The hull is built from a list of measured and predicted phases of these elements, in the same method. Most of those were relaxed by a learned potential and then loosely by DFT, which in a few left the potential's cell as it was.", "In our tests the cohesive energies of 22 transition metals missed by 0.4 eV per atom on average, and a compound carries its elements' errors in proportion.", "The states at the Fermi level are averaged over about 0.1 eV.", "A label such as Ni1 counts that element's sites, in the structure's order.", "The formation energy is relative to double hcp La, ferromagnetic fcc Ni, fcc Rh and diamond Ge.", "Our list of phases has no other structure of this formula, so none was compared."], "values": {"formation_energy_eV_per_atom": -0.599, "energy_above_hull_meV_per_atom": 77, "cohesive_energy_eV_per_atom": 4.95, "band_gap_eV": 0.0, "states_at_fermi_level_per_eV_per_atom": 0.83, "unenhanced_sommerfeld_coefficient_mJ_per_K2_per_mol_of_atoms": 1.95, "density_g_per_cm3": 8.16, "volume_Å3_per_atom": 16.96, "magnetic_order": "none", "dimensions_of_bonding": 3, "is_polar": false, "nearest_neighbours_Å": {"Ni–Ge": 2.39, "Ni–Rh": 2.47, "La–Ni": 3.12}, "neighbours": {"La": "8 Ni (4 at 3.12 and 4 at 3.26 Å), 6 Ge (4 at 3.20 and 2 at 3.21 Å) and 2 Rh at 3.21 Å [1 more Ge at 3.74 Å]", "Ni1 and Ni2": "4 Ge at 2.39 Å, 4 Ni at 2.92 Å and 4 La at 3.26 Å", "Ni3": "3 Ge (1 at 2.42 and 2 at 2.47 Å), 2 Rh at 2.47 Å and 4 La at 3.12 Å", "Rh": "4 Ni at 2.47 Å, 4 Ge at 2.92 Å and 4 La at 3.21 Å [distorted cuboctahedron]", "Ge1": "4 Ni at 2.47 Å, 4 Rh at 2.92 Å and 4 La at 3.21 Å [distorted cuboctahedron]", "Ge2": "5 Ni (4 at 2.39 and 1 at 2.42 Å) and 4 La at 3.20 Å [1 more La at 3.74 Å]"}, "shortest_distances_of_other_pairs_Å": {"Ge–Ge": 3.79}, "lowest_mixture_of_other_formulas": [{"formula": "LaNiRhGe2", "space_group": "P4/nmm", "share_of_atoms": 0.5, "formation_energy_eV_per_atom": -0.864, "structure_is_by_analogy": true}, {"formula": "La2Ni9Ge", "space_group": "Cmmm", "share_of_atoms": 0.171, "formation_energy_eV_per_atom": -0.328, "structure_is_by_analogy": true}, {"formula": "LaNi4Ge", "space_group": "Cmmm", "share_of_atoms": 0.171, "formation_energy_eV_per_atom": -0.419, "structure_is_by_analogy": true}, {"formula": "La3Ni4Ge4", "space_group": "Immm", "share_of_atoms": 0.157, "formation_energy_eV_per_atom": -0.739, "structure_is_by_analogy": true}], "energy_above_that_mixture_meV_per_atom": 77}, "structure": {"cell": {"a": 4.123, "c": 9.972}, "sites": [["La", "2g", 0, 0.5, 0.2534], ["Ni", "1a", 0, 0, 0], ["Ni", "1b", 0.5, 0.5, 0], ["Ni", "2g", 0, 0.5, 0.6364], ["Rh", "1c", 0.5, 0.5, 0.5], ["Ge", "1d", 0, 0, 0.5], ["Ge", "2g", 0, 0.5, 0.8786]], "relaxed_in": "r²SCAN", "before_relaxation": {"source": "a calculated one from the Alexandria database", "space_group": "P-4m2", "cell": {"a": 4.141, "c": 10.08}, "sites": [["La", "2g", 0, 0.5, 0.2528], ["Ni", "1a", 0, 0, 0], ["Ni", "1b", 0.5, 0.5, 0], ["Ni", "2g", 0, 0.5, 0.6396], ["Rh", "1c", 0.5, 0.5, 0.5], ["Ge", "1d", 0, 0, 0.5], ["Ge", "2g", 0, 0.5, 0.8787]]}}, "notes_on_the_results": {"notes": ["No lower state came from starting with parallel or opposed spins. The first, coarse run had moments, which died in the relaxation."]}, "run_times": {"relaxation_and_ground_state": ["The learned potential PET-OMat, first guess at the structure, which DFT may not use (10 atoms): 8 s on 4 vCPUs (Intel Xeon).", "r²SCAN single point, 18 runs: from 16 s (10 atoms, 196 k-points, light settings) to 2.8 min (20 atoms, 98 k-points, spin-polarised, light settings) on 4 vCPUs (Intel Xeon), summing to 18 min.", "r²SCAN single point (20 atoms, 128 k-points, spin-polarised, light settings): 39 s on 16 vCPUs (Intel Xeon).", "r²SCAN relaxation, 2 runs (10 atoms, 256 k-points, spin-polarised, 6 steps): 21 to 56 s each on 16 vCPUs.", "r²SCAN single point with band energies (10 atoms, 256 k-points, bands at 144 k-points): 12 s on 16 vCPUs (AMD EPYC).", "Together these used 1.8 vCPU-hours."]}}